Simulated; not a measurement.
{"property": "how strain changes a hop's barrier", "host": "fcc Ir", "formula": "Ir", "defect": "an interstitial H", "symbol": "H_i", "method": "Plane-wave PAW DFT, in a supercell of 108 sites with 4×4×4 k-points, Methfessel–Paxton smearing of 0.2 eV and the defect's own symmetry, at 0 K and without vibrations, dispersion or spin–orbit coupling. The starts are the lowest form and the highest saddle of the lowest path for long-range travel that a search with elastic bands had found in r²SCAN, without strain and with an older build. PBEsol relaxed the atoms to 0.005 eV/Å without strain, and to 0.01 at each strain of the series. The saddle, to twice those forces, came from a minimum-mode search on 2×2×2 k-points that tested its curvature and order once but not its ends, and was mostly followed by relaxations across that mode and our own Newton steps along it. r²SCAN and RPBE each moved the atoms again, without strain. Each method has its own lattice and elastic constants, and its cutoff's middle is 510 eV in PBEsol, 570 eV in r²SCAN and 510 eV in RPBE. Each relaxed cell was searched for lower electronic states of that symmetry. A strained one starts from the unstrained structure and magnetic order, so another form may come lower under strain. Dipoles come from the stress less the perfect supercell's, averaged over the defect's own symmetry.", "known_error": "This kind missed its check against measurements. The main methods missed five measured migration volumes, all small and four of them in metals, by 93% of their mean size on average, and one in its sign. PBEsol came within 15% on average of ten activation volumes of diffusion in Cu, Ag, Au and Al, but those are mostly the vacancy's formation. Five interstitials' anisotropies at rest in bcc metals came within 4% on average, though four were measured only as one range. No compound or saddle's anisotropy was checked. The k-mesh suits the barrier and the migration volume, in which its error mostly cancels, but is coarse for each state's own relaxation volume and dipole. ", "definitions": "Strain and stress are positive in tension. The conventional cell's a lies along x and its b in the plane of x and y, and tensors are listed as xx, yy, zz, yz, xz and xy. The elastic dipole is minus the formation energy's slope in the strain, with the atoms' chemical potentials fixed. The relaxation volume is that energy's slope in the pressure, where 1 Å³ is 6.24 meV/GPa. It's the crystal's change of volume at a fixed number of sites. An atom's listed neighbours are only its nearest, and may leave out bonds that are over about a tenth longer. The barrier is the saddle's energy over the lowest form's, which needn't lie beside it, and leaves out the defect's formation. The migration dipole is the saddle's less the mean over the lowest form's orientations, and a positive migration volume means that pressure raises the barrier. Under biaxial strain the crystal is a film on the named plane with a free face, and under uniaxial stress a bar along the named direction with free sides, both by linear elasticity. Slopes are for the printed orientation under each equivalent plane or direction. The series takes at each sign the one that lowers the energy most, as if the defect could turn, and does so for the form and the saddle separately, so it gives the easiest copy of this hop, which needn't be enough for long-range travel. The barrier's slopes hold only while a strain splits the lowest form's orientations by less than kT.", "notes": ["The series changes the barrier by more than the margin at which the search met another form. No such rival was strained, so at the larger strains this needn't be the barrier to travel."], "host_crystal": {"space_group": "Fm-3m", "a_b_c_Å": {"PBEsol": [3.83, 3.83, 3.83], "r²SCAN": [3.845, 3.845, 3.845], "RPBE": [3.886, 3.886, 3.886]}, "volume_per_atom_Å3": {"PBEsol": 14.04, "r²SCAN": 14.21, "RPBE": 14.67}, "bulk_modulus_GPa": {"PBEsol": 387, "r²SCAN": 378, "RPBE": 332}, "elastic_constants_in_PBEsol_GPa": {"C11": 649, "C12": 257, "C44": 286}}, "lowest_form": {"structure_in_PBEsol": {"point_group_within_0.04_Å": "m-3m", "in_words": "One H lies between the sites, with 6 Ir at 1.96 Å.", "nearest_atoms_Å": ["H 0.00 0.00 0.00", "Ir -1.96 0.00 0.00", "Ir 0.00 1.96 0.00", "Ir 0.00 0.00 1.96", "Ir 0.00 0.00 -1.96", "Ir 0.00 -1.96 0.00", "Ir 1.96 0.00 0.00"]}, "Bader_charges_and_volumes_in_PBEsol": "H +0.01 e and 1.9 Å³", "elastic_dipole_eV": {"PBEsol": [6.2, 6.2, 6.2, 0.0, 0.0, 0.0], "r²SCAN": [6.1, 6.1, 6.1, 0.0, 0.0, 0.0], "RPBE": [5.6, 5.6, 5.6, 0.0, 0.0, 0.0]}, "relaxation_volume_Å3": {"PBEsol": 2.6, "r²SCAN": 2.6, "RPBE": 2.7}}, "saddle": {"structure_in_PBEsol": {"point_group_within_0.04_Å": "3m", "in_words": "One H lies between the sites, with 3 Ir at 1.69 Å.", "nearest_atoms_Å": ["H 0.00 0.00 0.00", "Ir 1.35 -0.72 0.72", "Ir -0.72 -0.72 -1.35", "Ir -0.72 1.35 0.72"]}, "Bader_charges_and_volumes_in_PBEsol": "H -0.10 e and 2.1 Å³", "elastic_dipole_eV": {"PBEsol": [8.9, 8.9, 8.9, 1.9, 1.9, -1.9], "r²SCAN": [8.9, 8.9, 8.9, 1.7, 1.7, -1.7], "RPBE": [8.2, 8.2, 8.2, 1.7, 1.7, -1.7]}, "relaxation_volume_Å3": {"PBEsol": 3.7, "r²SCAN": 3.8, "RPBE": 3.9}}, "hop": {"largest_moves_between_its_ends": "H by (0.9, 0.9, -0.9) Å", "barrier_eV": {"PBEsol": 0.42, "r²SCAN": 0.3, "RPBE": 0.31}, "migration_dipole_eV": {"PBEsol": [2.7, 2.7, 2.7, 1.9, 1.9, -1.9], "r²SCAN": [2.8, 2.8, 2.8, 1.7, 1.7, -1.7], "RPBE": [2.6, 2.6, 2.6, 1.7, 1.7, -1.7]}, "migration_volume_Å3": {"PBEsol": 1.1, "r²SCAN": 1.2, "RPBE": 1.2}, "slopes_of_the_barrier": {"meV_per_%_of_biaxial_strain": {"(1 1 1), (1 -1 -1), (1 -1 1)": {"PBEsol": -21, "r²SCAN": -24, "RPBE": -22}, "(1 1 -1)": {"PBEsol": -99, "r²SCAN": -95, "RPBE": -88}}, "meV_per_%_of_strain_under_uniaxial_stress": {"[1 0 0], [0 1 0], [0 0 1]": {"PBEsol": -12, "r²SCAN": -12, "RPBE": -11}}}, "classical_rates_with_an_assumed_prefactor_of_1e13_per_s": {"at_400_°C": {"log10_of_hops_per_s": {"PBEsol": 9.9, "r²SCAN": 10.8, "RPBE": 10.7}, "factor_at_1_GPa_of_pressure": {"PBEsol": 0.89, "r²SCAN": 0.88, "RPBE": 0.88}, "range_of_the_methods_in_decades": 0.9}}}, "agreement_of_the_methods": "Each of the defect's volumes and slopes has 3 methods. Of the 6 that aren't close to zero, they agree on every sign, and their range is a median 8% of the largest size.", "series_in_PBEsol": {"hydrostatic_pressure": {"volume_change_%": [-1.5, 0.0, 1.5], "pressure_GPa": [6.04, 0.0, -5.58], "lowest_form": {"mean_distance_from_H_to_its_6_nearest_Ir_Å": [1.95, 1.96, 1.971]}, "saddle": {"mean_distance_from_H_to_its_3_nearest_Ir_Å": [1.682, 1.692, 1.702]}, "barrier_eV": [0.461, 0.42, 0.379]}, "biaxial_strain_on_(1 1 1)_unless_another_is_named": {"strain_%": [-2.0, -1.0, 0.0, 1.0, 2.0], "stress_GPa": [-19.63, -9.21, 0.0, 8.11, 15.22], "volume_change_per_unit_strain": 1.49, "lowest_form": {"mean_distance_from_H_to_its_6_nearest_Ir_Å": [1.94, 1.95, 1.96, 1.971, 1.983]}, "saddle": {"plane": ["(1 1 1)", "(1 1 1)", null, "(1 1 -1)", "(1 1 -1)"], "mean_distance_from_H_to_its_3_nearest_Ir_Å": [1.682, 1.686, 1.692, 1.713, 1.734]}, "barrier_eV": [0.444, 0.436, 0.42, 0.326, 0.241]}, "uniaxial_stress_along_[1 0 0]_unless_another_is_named": {"strain_%": [-1.0, 0.0, 1.0], "stress_GPa": [-5.1, 0.0, 4.96], "volume_change_per_unit_strain": 0.43, "lowest_form": {"mean_distance_from_H_to_its_6_nearest_Ir_Å": [1.957, 1.96, 1.963]}, "saddle": {"mean_distance_from_H_to_its_3_nearest_Ir_Å": [1.689, 1.692, 1.695]}, "barrier_eV": [0.43, 0.42, 0.406]}}, "run_times": ["PBEsol relaxation and search for lower states of the perfect supercell, in the DFT code (108 atoms): 86 s on 32 vCPUs (AMD EPYC).", "PBEsol relaxation and search for lower states, in the DFT code (109 atoms): 495 s on 32 vCPUs (AMD EPYC).", "PBEsol relaxations and searches for lower states under strain of the perfect supercell, in the DFT code, 4 runs (108 atoms): 189 to 532 s each on 32 vCPUs (AMD EPYC).", "PBEsol relaxations and searches for lower states under strain, in the DFT code, 3 runs (109 atoms): 1,024 to 2,151 s each on 32 vCPUs (AMD EPYC).", "PBEsol saddle search, in the DFT code (109 atoms): 485 s on 32 vCPUs (AMD EPYC).", "PBEsol saddle search and search for lower states, in the DFT code (109 atoms): 384 s on 32 vCPUs (AMD EPYC).", "PBEsol saddle searches and searches for lower states under strain, in the DFT code, 3 runs (109 atoms): 764 to 1,807 s each on 32 vCPUs (AMD EPYC).", "r²SCAN relaxation and search for lower states of the perfect supercell, in the DFT code (108 atoms): 136 s on 32 vCPUs (AMD EPYC).", "r²SCAN relaxation and search for lower states, in the DFT code (109 atoms): 555 s on 32 vCPUs (AMD EPYC).", "r²SCAN saddle search and search for lower states, in the DFT code (109 atoms): 687 s on 32 vCPUs (AMD EPYC).", "RPBE relaxation and search for lower states of the perfect supercell, in the DFT code (108 atoms): 94 s on 32 vCPUs (AMD EPYC).", "RPBE relaxation and search for lower states, in the DFT code (109 atoms): 323 s on 32 vCPUs (AMD EPYC).", "RPBE saddle search and search for lower states, in the DFT code (109 atoms): 413 s on 32 vCPUs (AMD EPYC)."]}